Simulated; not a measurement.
{"formula": "Ba2Y(CO3)2F3", "space_group": "Pbcn", "property": "vacancy", "of": {"defect": "Ba vacancy", "charge": 0}, "method": {"name": "r²SCAN supercell, relaxed in a fixed cell", "program": "dft", "known_error": "In 25 pure metals the vacancy's energy was 0.3 eV from the measured one on average and up to 1.1 eV off, and five vacancies other than O's in compounds with a gap were 0.2 to 1.1 eV too low; no alloy or metallic compound was checked, and of magnetic compounds only two oxides, whose O vacancies were 0.3 and 0.9 eV too high."}, "notes": ["It is in a supercell of 112 atoms that repeats every 11.7 Å.", "In the compound the chemical potential of Ba is at most its element's, and wherever it is lower, the vacancy costs less by as much.", "Only the neutral defect was calculated, though in a crystal with a gap a charged one may cost less.", "The remaining notes are on the crystal's structure and ground state.", "The gap in r²SCAN is typically 20 to 30% too narrow, by our tests."], "caution": "Some of these results are doubtful; see the notes after them.", "values": {"formation_energy_with_its_atom_put_in_its_element_eV": 11.44, "the_same_with_no_atom_moved_eV": 12.38, "element_as": "bcc Ba (space group Im-3m)", "change_of_net_moment_muB": null}, "structure": {"cell": {"a": 9.467, "b": 6.96, "c": 11.805}, "sites": [["Ba", "8d", 0.1203, 0.2382, 0.0711], ["Y", "4c", 0, 0.7726, 0.25], ["C", "8d", 0.1943, 0.4795, 0.3204], ["O", "8d", 0.0894, 0.4797, 0.8862], ["O", "8d", 0.1876, 0.4562, 0.7176], ["O", "8d", 0.202, 0.1197, 0.8552], ["F", "4c", 0, 0.1003, 0.25], ["F", "8d", 0.0941, 0.1504, 0.578]], "relaxed_in": "r²SCAN", "starting_structure": "a measured one from the Crystallography Open Database"}, "ground_state": {"method": "r²SCAN", "program": "dft", "energy_above_hull_meV_per_atom": 0, "magnetic_order": "none"}, "notes_on_the_results": {"notes": ["Relaxing moves the nearest atoms: 4 F by 0.19 Å outwards on average; 5 O by 0.07 to 0.19 Å outwards.", "It has a moment of 0.97 μB. This cell's electrons don't divide between the spins in whole numbers, as a lone defect's would, so its moment is unsure. The crystal's gap in r²SCAN is 6.08 eV, and the vacancy leaves 2.0 empty states about 0.1 eV above the valence band. Its filled levels lie up to about 0.1 eV above the valence band.", "Many real oxides, nitrides and halides trap a hole on one or two anions beside a cation's vacancy, and a functional without exact exchange tends to spread it. So such a vacancy's empty levels may lie much deeper in the gap, and nothing here shows that it is a shallow acceptor.", "A learned potential (PET-OMat) gave DFT its first guess, and found no other low minimum by pushing the atoms around this vacancy. Four further starting structures for DFT had a new bond between two of the vacancy's anions. Those gave no clearly lower form. Also relaxed: the same site from a starting structure with bonded anions, 0.15 eV higher (its largest move is O's 1.87 Å and its shortest new contact is O–O at 1.46 Å)."]}, "run_times": {"this_property": ["The learned potential PET-OMat, relaxations of a supercell with a vacancy (111 atoms, 1 defect position): 2.6 min on 16 vCPUs (Intel Xeon).", "r²SCAN relaxation in a fixed cell, 10 runs (4 k-points): from 41 s (111 atoms, 16 steps) to 5.9 min (111 atoms, spin-polarised, 9 steps) on 16 vCPUs, summing to 19 min.", "r²SCAN single point, 19 runs: from 22 s (56 atoms, 32 k-points) to 2.0 min (111 atoms, 4 k-points, spin-polarised) on 16 vCPUs, summing to 21 min.", "r²SCAN single point (56 atoms, 8 k-points): 34 s on 4 vCPUs (Intel Xeon).", "Together these used 11 vCPU-hours.", "Its runs, timed or not, include those on the perfect crystal, but not any shared ones behind its element's energy."]}}